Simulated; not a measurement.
{"formula": "KLi4NbO5", "space_group": "P-1", "property": "point defect", "of": {"defect": "N on O's site", "site": ["O", "2i", 0.424, 0.7125, 0.869]}, "method": {"name": "HSE06 supercell at one k-point, with the atoms held where r²SCAN left them after a search in PBEsol, and corrected for its size", "program": "VASP 6.6.1, with our DFT code for the band gap and the permittivities, and pydefect 0.10.1 for the correction"}, "notes": ["Only the nearest neighbours are listed, so longer bonds may be left out.", "The remaining notes are on the crystal's structure and ground state.", "In a wide-gap oxide of Ti, V, Nb, Ta, Mo or W, the gap in r²SCAN is typically 0 to 15% below the measured edge of absorption, by our tests."], "caution": "Some of these results are doubtful; see the notes after them.", "structure": {"cell": {"a": 5.774, "b": 5.886, "c": 8.212, "alpha": 88.22, "beta": 79.08, "gamma": 60.74}, "sites": [["K", "2i", 0.1139, 0.237, 0.0829], ["Li", "2i", 0.0952, 0.6107, 0.4159], ["Li", "2i", 0.1603, -0.0018, 0.3788], ["Li", "2i", 0.3859, 0.6637, 0.1142], ["Li", "2i", 0.4079, 0.3956, 0.602], ["Nb", "2i", 0.3558, 0.9396, 0.6988], ["O", "2i", 0.0221, 0.8158, 0.2257], ["O", "2i", 0.2408, 0.7562, 0.553], ["O", "2i", 0.2799, 0.2351, 0.4659], ["O", "2i", 0.424, 0.7125, 0.869], ["O", "2i", 0.474, 0.1649, 0.7785]], "relaxed_in": "r²SCAN", "starting_structure": "a calculated one from the Materials Project"}, "values": {"host_band_gap_eV": 5.59, "stable_charges": [3, 2, 0, -1], "transition_levels": [{"charges": "+3/+2", "above_valence_band_eV": 0.96, "below_conduction_band_eV": 4.64}, {"charges": "+2/0", "above_valence_band_eV": 1.53, "below_conduction_band_eV": 4.07}, {"charges": "0/-1", "above_valence_band_eV": 1.89, "below_conduction_band_eV": 3.7}]}, "ground_state": {"method": "r²SCAN", "program": "our DFT code", "energy_above_hull_meV_per_atom": 0, "magnetic_order": "none"}, "notes_on_the_results": {"notes": ["Charges from +3 to −1 were calculated, in a supercell of 88 atoms whose images lie 10.3 Å apart. There, at one mean-value k-point, away from Γ, VASP relaxed 20 defect structures with PBEsol, and then, with r²SCAN, the best at each charge that the defect held. A relaxation stops, often at its first step in the second functional, once it is predicted to gain under 4 meV more in the first or 8 meV in the second, and that gain is counted. One that runs out of steps may have up to 50 meV left. The size correction (after Kumagai and Oba) uses a static permittivity of 9.7 to 13.5 by axis. Of three sites it is on the one that is lowest at a charge of −1, by 0.51 and 0.52 eV in PBEsol. Its other charges were started only there, and on another site its levels may differ. Of the five sites that O has, only three were calculated.", "VASP then ran HSE06 on five of the defect's structures and on the perfect cell, with the atoms held. Those are the states that were stable in r²SCAN or might become so, and the hybrid hasn't tested any other charge. The valence-band top is the perfect cell's highest level, moved by r²SCAN's step from its k-point to the true top, and the gap of 5.6 eV is HSE06's by our DFT code.", "As the Fermi level rises through the gap, the defect's charge goes from +3 to +2, then 0, then −1. (+3/+2) lies 0.96 eV above the valence-band top and 4.64 eV below the conduction-band bottom. (+2/0) lies 1.53 eV above the valence-band top and 4.07 eV below the conduction-band bottom. It takes more than one electron at once (negative U), and there the charge +1 lies 0.13 eV higher. (0/−1) lies 1.89 eV above the valence-band top and 3.70 eV below the conduction-band bottom.", "Counting from the valence-band top, the study from r²SCAN's energies, in the same gap, has (+3/+2) at 0.78 eV; (+2/0) at 1.38 eV; (0/−1) at 1.95 eV.", "At a charge of −1, it has 1 Nb at 1.82 Å and 2 Li at 1.95 to 2.01 Å, where O had 1 Nb at 1.86 Å and 2 Li at 1.95 to 2.01 Å. At a charge of 0, with one unpaired electron and 70% of the atoms' spin on one N, it has 1 Nb at 1.96 Å and 2 Li at 2.01 to 2.06 Å, where O had 1 Nb at 1.86 Å and 2 Li at 1.95 to 2.01 Å. At a charge of +2, with one unpaired electron and 62% of the atoms' spin on one N, it has 1 O at 1.39 Å, where O had 1 Nb at 1.86 Å and 2 Li at 1.95 to 2.01 Å (of which 2 Li are now 2.37 to 2.94 Å away and 1 Nb is now 2.07 Å away), and lies 1.0 Å off the site. At a charge of +3, it has 2 O at 1.48 Å and 1 Nb at 2.02 Å, where O had 1 Nb at 1.86 Å and 2 Li at 1.95 to 2.01 Å (of which 2 Li are now 2.85 to 3.91 Å away), and lies 1.7 Å off the site.", "At a charge of +3, HSE06 leaves a force of 0.9 eV/Å, net of any in the perfect cell, on an atom, so that state might gain up to some tenths of an eV by relaxing.", "In the study in r²SCAN, the last hole at a charge of +3 is bound hardly more deeply, if at all, than one that traps itself in the perfect crystal, which gains 0.76 eV with its self-interaction avoided. So it may belong or pass to the host, and that charge may not be stable. In such a compound of Nb, HSE06's gap may be too wide as well as too narrow, and the levels' depths err with it."], "on_the_method": {"known_error": "Only two deep acceptors' levels were checked, which were 0.06 and 0.13 eV deeper than measured."}}, "run_times": {"this_property": ["Our DFT code, r²SCAN single point (22 atoms, 48 k-points): 10 s on 4 vCPUs (AMD EPYC).", "Our DFT code, HSE06 single point with band energies (22 atoms, 24 k-points, bands at 5 k-points): 2.1 min on 16 vCPUs (AMD EPYC).", "Our DFT code, r²SCAN single point with band energies (22 atoms, 75 k-points, bands at 4 k-points): 7 s on 16 vCPUs (AMD EPYC).", "Our DFT code, r²SCAN DFPT Γ-point phonons, permittivity and Born charges with their ground state (22 atoms, 48 k-points, further k-points of its own for the field's response): 42 s on 16 vCPUs (AMD EPYC).", "pydefect, finite-size charge corrections, 26 runs: 2 to 3 s each on 4 vCPUs, summing to 60 s.", "Its runs, timed or not, include those on the perfect crystal, and the semilocal search for the defect's structures."]}}